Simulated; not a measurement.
{"formula": "RbCl", "space_group": "Fm-3m", "property": "sound speeds, the Debye temperature, and rough estimates of the thermal conductivity", "method": {"name": "Christoffel's equation for sound, starting from the crystal as relaxed in MS2", "program": "VASP 6.6.1", "run_in": "MS2", "by_quantity": ["Debye temperature, longitudinal speed of sound, transverse speed of sound: MS2, from the elastic constants"], "in_general": "The elastic constants, from strained cells in the ground state's own method, give the speeds and the Debye temperature. Cahill's model gives the conductivity of a glass, and Slack's formula a rough one for the crystal, with no scattering calculated and the anharmonicity guessed from Poisson's ratio. In our test on 51 measured crystals, with r²SCAN's elastic constants, Slack's was typically off by a factor of 2.6, either way. The ground state's own program gives the stresses. Our own scripts fit the elastic constants to them, and apply the published formulas."}, "structure": {"cell": {"a": 6.593}, "sites": [["Rb", "4a", 0, 0, 0], ["Cl", "4b", 0.5, 0.5, 0.5]], "relaxed_in": "MS2", "starting_structure": "a measured one from the Crystallography Open Database"}, "values": {"longitudinal_sound_speed_of_a_polycrystal_in_km/s": 3.15, "shear_sound_speed_of_a_polycrystal_in_km/s": 1.74, "Debye_mean_of_the_sound_speeds_in_km/s": 1.87, "highest_sound_speed_in_any_direction_in_km/s": 3.72, "lowest_sound_speed_in_any_direction_in_km/s": 1.36, "acoustic_impedance_of_a_polycrystal_in_MRayl": 8.8, "Debye_temperature_from_the_elastic_constants_in_K": 169, "least_lattice_thermal_conductivity_at_300_K_by_Cahill's_model_in_W/(m_K)": 0.33, "lattice_thermal_conductivity_at_300_K_by_Slack's_formula_in_W/(m_K)": 2.3}, "notes_on_the_results": {"notes": ["Sound, from the elastic constants by VASP's MS2: in a polycrystal 3.15 km/s lengthwise and 1.74 in shear, from a bulk modulus of 16.6 GPa, a shear modulus of 8.5 GPa and a density of 2.80 g/cm³. Its acoustic impedance is 8.8 MRayl.", "The three waves' speeds in km/s are 3.72, 1.36 and 1.36 along a. Over all directions they range from 1.36 to 3.72.", "Debye temperature: 169 K, from a mean speed of 1.87 km/s, which is over the single crystal's directions and weights the slowest waves most.", "Cahill's model gives 0.33 W/(m K) at 300 K for the conductivity that its lattice would have as a glass, which is roughly the least that it could have.", "Slack's formula gives 2.3 W/(m K) at 300 K, for 2 atoms in the primitive cell and a Grüneisen parameter of 1.67, which is only guessed from Poisson's ratio, 0.28. No scattering of phonons was calculated."]}, "run_times": {"this_calculation": ["The learned potential PET-OMat, finite-difference Hessian to precondition DFT's relaxation, 2 runs (2 atoms): 1 s each on 4 vCPUs (AMD EPYC).", "VASP, MS2 relaxation in a fixed cell for the elastic constants, 2 runs (2 atoms, 7×7×7 k-mesh, 1 step): 35 to 36 s each on 4 vCPUs (Intel Xeon).", "Together these used 4.9 vCPU-minutes."]}}